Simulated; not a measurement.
{"formula": "TaF5", "space_group": "P2_1/c", "property": "electric field gradients and quadrupole couplings", "method": {"name": "r²SCAN+rVV10", "program": "dft", "known_error": "In our tests on 74 crystals, 83 quadrupole couplings of various elements lay typically 10% from the measured ones, and within 25% four times in five, though small ones can be far off."}, "notes": ["The gradients are for atoms at rest. Vzz is the tensor's principal value of largest size. A coupling is the size of eQVzz/h, for the isotope's tabulated quadrupole moment Q (Stone, IAEA, INDC(NDS)-0833, 2021). A site's number counts its element's sites in the structure's order.", "Spin–orbit coupling is left out, which can move the gradients at and beside Ta. In our tests it moved some heavy elements' by next to nothing, and Bi's in Bi₂Se₃ by over half.", "The remaining notes are on the crystal's structure and ground state.", "The gap of a halide in r²SCAN+rVV10 is typically 25 to 35% too narrow, by our tests.", "With spin–orbit coupling a gap in r²SCAN+rVV10 is usually too narrow, so it needn't be nearer the real one than the gap without."], "caution": "The crystal's structure or ground state is in some doubt; see the notes after the results.", "values": {"sites": {"Ta": {"Vzz_1e21_V_per_m2": 57.4, "asymmetry": 0.01, "Vzz_axis": "towards a neighbouring F", "isotope": "181Ta", "quadrupole_coupling_size_MHz": 4400, "highest_NQR_line_MHz": 943}, "F1": {"Vzz_1e21_V_per_m2": 4.75, "asymmetry": 0.51}, "F2": {"Vzz_1e21_V_per_m2": 13.4, "asymmetry": 0.44}, "F3": {"Vzz_1e21_V_per_m2": 5.01, "asymmetry": 0.25}, "F4": {"Vzz_1e21_V_per_m2": 4.51, "asymmetry": 0.19}, "F5": {"Vzz_1e21_V_per_m2": 5.36, "asymmetry": 0.2}}}, "structure": {"cell": {"a": 5.023, "b": 9.013, "c": 8.078, "beta": 115.2}, "sites": [["Ta", "4e", -0.0116, 0.2597, 0.3662], ["F", "4e", 0.1918, 0.5553, 0.6669], ["F", "4e", -0.0419, 0.226, 0.1071], ["F", "4e", 0.365, 0.6575, 0.2459], ["F", "4e", 0.2157, 0.0954, 0.4841], ["F", "4e", 0.3247, 0.1442, 0.8797]], "relaxed_in": "r²SCAN+rVV10", "starting_structure": "a calculated one from the Alexandria database"}, "ground_state": {"method": "r²SCAN+rVV10", "program": "dft", "energy_above_hull_meV_per_atom": 76, "magnetic_order": "none"}, "notes_on_the_results": {"notes": ["Among the atoms of Ta, Vzz lies along 2 different directions.", "By Löwdin's projections, Ta's d orbitals hold 2.52 electrons, and dxy + dx²−y² − (dxz + dyz)/2 − dz² is +0.15, with z along the axis of Vzz. These counts move charge from anions to cations, so they compare only between sites with like neighbours, and to about 0.03 electron. A positive imbalance makes Vzz more positive, but uneven p orbitals, which aren't counted, often outweigh it.", "The remaining notes are on the crystal's structure and ground state.", "The crystal's relaxation moved far from the starting structure.", "The crystal lies 76 meV per atom above another structure of this formula, a measured one (COD 1528377) in space group C2/m."]}, "run_times": {"this_property": ["r²SCAN+rVV10 single point with electric field gradients (24 atoms, 120 k-points): 16 s on 16 vCPUs (Intel Xeon).", "r²SCAN+rVV10 single point (24 atoms, 120 k-points): 25 s on 16 vCPUs (Intel Xeon).", "Together these used 11 vCPU-minutes."]}}